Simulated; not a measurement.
{"series": "Films of LiIrAl2 (space group Fm-3m) with diffuse faces", "what_changes": "the face and the current's direction", "about": "These values are gathered from the members' own records, and the series may have further members that aren't given here. A pair of members is compared in the methods that have both. The methods disagree on it if two put it in opposite orders, each by more than any stated margin, and it's otherwise too close to tell if one is within that margin. Signs are counted likewise. A percentage is null where the mean size is within the margin. Agreement between methods doesn't show that they're right.", "quantities": [{"quantity": "the resistivity at 10 nm and 295 K, in µΩ cm", "methods_and_checks": ["Plane-wave PAW DFT, on perfect crystals, each at its functional's own 0 K lattice. Each film or square line is a flawless single crystal at 295 K, with the bulk's bands, and with walls that are assumed to scatter every electron diffusely. Grain boundaries, liners, surface states and confinement are left out, so the narrowest widths only show that model's limit. It's solved in the relaxation-time approximation, in which each state takes the transport time of the nearest patch of the Fermi surface in the bulk's full Boltzmann solution for scattering by phonons. A mean is over 192 evenly spread orientations, as for long grains in series. This model passed its lab check on elemental metals' films. With diffuse faces the main method differed from 16 measured rises in resistivity of thin single-crystal films, of 6 elemental metals and nearly all from one laboratory, by 39% on average (12 too low), where our limit for passing is 50%, and gave about half of the one magnet's. It differed from 12 less certain values by a factor of 1.5 on average. An earlier study of this model missed a stricter limit on more films. Lines are unchecked. No compound has a firm check. The indices count a conventional cell whose a, b and c are 6.00, 6.00 and 6.00 Å."], "members": [{"member": "(001), with the current along [110]", "r²SCAN": 14.6, "PBEsol": 14.4, "RPBE": 15.5, "r²SCAN with spin–orbit coupling": 15.9}, {"member": "(001), with the current at right angles to [110]", "r²SCAN": 14.6, "PBEsol": 14.4, "RPBE": 15.5, "r²SCAN with spin–orbit coupling": 15.9}, {"member": "(110), with the current along [1-10]", "r²SCAN": 13.0, "PBEsol": 12.6, "RPBE": 13.6, "r²SCAN with spin–orbit coupling": 15.0}, {"member": "(110), with the current at right angles to [1-10]", "r²SCAN": 14.5, "PBEsol": 14.2, "RPBE": 15.2, "r²SCAN with spin–orbit coupling": 15.9}, {"member": "(111), with the current along [10-1]", "r²SCAN": 13.7, "PBEsol": 13.4, "RPBE": 14.4, "r²SCAN with spin–orbit coupling": 15.5}, {"member": "(111), with the current at right angles to [10-1]", "r²SCAN": 13.7, "PBEsol": 13.4, "RPBE": 14.4, "r²SCAN with spin–orbit coupling": 15.5}], "agreement": {"margin": 0.1, "all methods": {"on_each_member's_sign": {"agree": 6, "disagree": 0}, "on_each_pair's_order": {"agree": 11, "disagree": 0, "too_close_to_tell": 4}}, "PBEsol against r²SCAN": {"on_each_member's_sign": {"agree": 6, "disagree": 0}, "on_each_pair's_order": {"agree": 11, "disagree": 0, "too_close_to_tell": 4}, "mean_difference": -0.283, "mean_absolute_difference_as_percent_of_the_mean_size": 2.0, "mean_absolute_difference_in_changes_between_members_as_percent_of_their_mean_size": 11.3}, "RPBE against r²SCAN": {"on_each_member's_sign": {"agree": 6, "disagree": 0}, "on_each_pair's_order": {"agree": 11, "disagree": 0, "too_close_to_tell": 4}, "mean_difference": 0.75, "mean_absolute_difference_as_percent_of_the_mean_size": 5.4, "mean_absolute_difference_in_changes_between_members_as_percent_of_their_mean_size": 18.3}, "r²SCAN with spin–orbit coupling against r²SCAN": {"on_each_member's_sign": {"agree": 6, "disagree": 0}, "on_each_pair's_order": {"agree": 11, "disagree": 0, "too_close_to_tell": 4}, "mean_difference": 1.6, "mean_absolute_difference_as_percent_of_the_mean_size": 11.4, "mean_absolute_difference_in_changes_between_members_as_percent_of_their_mean_size": 47.0}}}]}